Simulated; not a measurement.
{"material": "amorphous SiO₂/largely crystalline HfO₂ with an oxide layer of 50% Bi and 50% Ge", "family": "dipole layers between amorphous silica and largely crystalline hafnia", "design": {"dopant": "Ge", "codopant": "Bi", "share": 50}, "added_cations_1e14_per_cm2": {"Bi": 3.63, "Ge": 3.63}, "method": "Learned potentials made this structure. NEP89 quenched the two films, and PET-MAD relaxed them, and then, with every mass set to 25 u, melted the middle of the stack at 5000 K, held it at 3200 K for 4.5 ps, cooled it to 1400 K in 9 ps and then to 100 K, and relaxed it. r²SCAN at 500 eV (PAW, Γ point, dipole correction) then relaxed it for up to 12 steps, towards 0.12 eV/Å. Atoms tagged 0 stayed where the potentials put them, and those tagged 2 moved as one body. The undoped stacks' and crystalline oxides' values were calculated beforehand in the DFT code, with the same PAW files. A threshold shift is the vacuum step of a blank, which is the same stack with a layer of HfO₂, less this stack's.", "check_against_measurements": "This method missed its check: for six elements, differences between mean shifts were 0.32 V off, where 0.25 was allowed and predicting no change gives 0.44. That supports a large change's direction, and not its size. The other quantities are unchecked. No measured shift was compared for Bi. No measured shift was compared for Ge.", "limits": "There is no silicon channel, gate metal or fixed charge, and the layer was put at the interface by hand. The potentials have no explicit long-range electrostatics. PET-MAD's energies favour large dipoles more than r²SCAN's do, so it probably exaggerates differences between layers. The slab's free faces can set its gap. The melt's height is fixed by an assumed volume for each oxide, which the added thickness mostly repeats.", "note": "This is one small glass. Its step scatters from glass to glass by 0.6 to 1.2 V, depending on the layer, so only the mean of many is a prediction. A state's shares are as the DFT code divides it among the atoms, and another division would give other shares.", "zero_of_the_shifts": "The blank only adds HfO₂ to HfO₂, which should shift nothing, yet its vacuum step lies 0.26 ± 0.05 V from that of the stack with no layer, for an unknown cause. So the zero of these shifts is unsure by about that much, and those from the blank were mostly more negative than the measured ones.", "threshold_shift_of_all_cells_V": {"mean": -0.493, "standard_error": 0.067, "cells": 128, "mean_from_the_stack_with_no_layer": -0.228}, "r2SCAN": {"vacuum_step_hafnia_less_silica_eV": -1.257, "slab_gap_eV": 4.094, "highest_filled_state_shares": {"O": 0.95, "Si": 0.0, "Hf": 0.04, "Bi": 0.0, "Ge": 0.0}, "lowest_empty_state_shares": {"O": 0.51, "Si": 0.01, "Hf": 0.25, "Bi": 0.1, "Ge": 0.13}, "threshold_shift_V": -0.125, "largest_force_left_eV_per_angstrom": 0.103, "dopants": {"Bi": {"effective_coordination_number": 3.27, "oxygen_bond_angstrom": 2.152, "share_of_its_oxygens_on_Si": 0.38, "share_of_its_oxygens_on_Hf": 0.38}, "Ge": {"effective_coordination_number": 4.12, "oxygen_bond_angstrom": 1.777, "share_of_its_oxygens_on_Si": 0.0, "share_of_its_oxygens_on_Hf": 0.6}}, "Si_O_Si_bridges": 45, "oxygens_on_one_Si": 6, "O_O_bonds": 0}, "structure_from_the_learned_potentials": {"cell_angstrom": [10.5, 10.5, 30.0], "elements": "O O O O O O O O Si O Si O O O Si O Si O O Si O Si O O Si Si Si O O O Si O O O Si O Si O O O Si O O O O O O O O Si Si Si Si O Si O O O O Si O O Si O Si O Si O O O Si Si Hf O O Hf Hf O O O O Hf O O O O O Hf O Hf O O O O Hf O O Hf O Hf O Hf O O O O O O Hf O O O O Hf Hf Hf O Hf O O Hf O O O Hf O Hf O O O Hf Hf O O Hf O Hf O O O Hf O Hf O O O O Bi O Bi O O O Ge Ge Bi Ge Bi Ge O O O O O O O", "tags": "0010101011011011001010000001111001010101011010001010001011110011101010112121222212122121111211212112121222112222121121221121221221221121111212111111111111111111111111", "positions_angstrom": [[5.346, 7.885, 5.808], [6.791, 5.822, 6.209], [7.529, 10.424, 10.971], [0.037, 2.566, 7.024], [7.276, 8.631, 12.7], [3.437, 4.273, 8.443], [8.18, 6.729, 11.34], [1.665, 0.792, 6.056], [2.326, 0.795, 13.003], [7.792, 2.266, 10.371], [1.586, 2.216, 6.818], [7.031, 4.652, 9.976], [9.786, 0.726, 9.889], [2.336, 8.826, 7.554], [8.138, 0.835, 9.758], [1.849, 3.588, 10.302], [7.77, 0.373, 6.657], [4.191, 5.452, 6.184], [5.691, 6.566, 12.455], [1.474, 7.513, 8.031], [5.856, 2.844, 11.907], [8.383, 5.905, 6.478], [7.542, 0.557, 8.252], [5.347, 9.317, 8.004], [9.937, 8.491, 6.268], [5.214, 8.133, 9.119], [2.143, 9.734, 6.193], [2.765, 5.963, 11.355], [3.868, 1.164, 12.597], [3.867, 8.128, 10.041], [10.441, 0.74, 11.384], [5.153, 6.782, 8.204], [8.458, 3.424, 8.343], [4.155, 5.202, 15.377], [2.932, 2.97, 9.258], [1.539, 0.649, 11.544], [5.375, 6.476, 6.607], [7.939, 0.25, 13.857], [8.534, 5.994, 8.103], [1.924, 8.416, 11.843], [9.028, 3.075, 6.845], [1.0, 4.325, 12.62], [9.594, 4.912, 10.458], [8.937, 9.77, 6.358], [9.587, 5.836, 13.34], [9.098, 7.178, 5.731], [3.725, 9.862, 5.752], [1.899, 6.135, 7.251], [7.921, 4.203, 12.328], [8.52, 4.809, 9.214], [8.108, 9.995, 12.439], [2.922, 4.879, 7.012], [5.168, 9.394, 6.376], [10.449, 7.977, 7.723], [0.364, 2.988, 13.28], [0.84, 8.941, 5.489], [6.376, 8.073, 10.222], [10.004, 2.102, 12.2], [9.851, 3.359, 14.513], [2.249, 4.481, 11.61], [6.382, 10.398, 5.943], [2.355, 1.893, 8.204], [2.566, 7.469, 10.759], [4.087, 2.242, 10.122], [7.105, 3.479, 11.107], [8.192, 1.866, 6.149], [4.321, 2.428, 11.713], [2.261, 3.598, 6.22], [1.49, 7.224, 9.581], [8.988, 4.465, 5.994], [8.954, 5.451, 11.925], [6.778, 7.444, 11.669], [3.999, 2.381, 24.086], [8.777, 0.954, 20.158], [2.71, 4.134, 24.456], [3.945, 8.221, 18.285], [1.333, 4.133, 22.986], [0.211, 9.383, 22.689], [7.991, 5.876, 22.495], [7.985, 9.378, 22.495], [4.679, 7.747, 16.409], [3.995, 9.381, 24.086], [3.751, 1.824, 19.147], [5.464, 5.882, 22.688], [5.15, 7.631, 24.507], [10.451, 7.639, 21.044], [2.737, 9.381, 22.503], [5.142, 5.852, 20.538], [6.315, 7.422, 20.82], [8.948, 5.188, 15.257], [3.503, 6.627, 19.532], [7.955, 7.63, 24.447], [6.53, 2.515, 19.022], [2.392, 7.081, 17.088], [1.332, 7.634, 22.988], [7.278, 0.814, 17.173], [2.704, 0.631, 24.457], [1.249, 0.121, 17.645], [8.709, 6.287, 19.096], [4.001, 5.881, 24.084], [2.729, 9.64, 18.469], [6.584, 4.133, 22.981], [8.104, 9.165, 19.678], [10.396, 7.634, 24.511], [5.151, 4.132, 24.508], [2.707, 7.634, 24.459], [9.069, 3.903, 20.043], [0.935, 6.052, 19.041], [9.244, 9.381, 24.079], [2.741, 5.885, 22.502], [0.213, 2.384, 22.69], [5.46, 9.384, 22.691], [7.595, 8.182, 16.966], [9.246, 2.382, 24.079], [10.318, 2.235, 20.222], [5.052, 2.511, 20.455], [5.147, 0.633, 24.51], [10.042, 5.759, 20.51], [7.954, 0.634, 24.444], [10.394, 0.632, 24.508], [9.872, 9.534, 20.63], [0.76, 0.557, 20.911], [7.957, 4.135, 24.456], [8.39, 4.114, 16.962], [6.577, 0.633, 22.978], [7.988, 2.39, 22.495], [7.066, 0.372, 19.212], [0.216, 5.884, 22.695], [10.398, 4.131, 24.51], [6.288, 4.196, 20.883], [1.33, 0.633, 22.986], [9.245, 5.88, 24.081], [7.148, 5.911, 14.961], [2.537, 4.11, 17.93], [6.58, 7.633, 22.978], [6.122, 5.777, 18.717], [0.465, 7.558, 17.496], [5.972, 0.732, 20.834], [0.111, 9.132, 18.816], [2.739, 2.379, 22.504], [7.192, 7.636, 18.818], [5.461, 2.384, 22.69], [7.579, 4.264, 18.726], [4.831, 2.715, 16.716], [2.189, 10.069, 13.987], [0.265, 1.72, 18.433], [1.596, 2.061, 13.754], [6.388, 8.607, 15.321], [2.344, 1.465, 16.683], [8.752, 1.501, 15.435], [3.772, 4.256, 20.362], [1.094, 4.197, 20.705], [3.533, 3.732, 12.277], [3.395, 6.702, 15.667], [5.89, 1.45, 16.16], [5.66, 4.896, 13.883], [2.374, 4.981, 19.462], [1.031, 8.365, 13.722], [3.314, 2.547, 17.61], [6.932, 2.428, 15.087], [5.244, 10.439, 15.649], [0.67, 9.22, 16.341], [5.658, 9.132, 18.709], [2.712, 7.236, 14.207], [10.055, 6.492, 16.162], [9.747, 9.967, 12.184]]}, "structure_after_r2SCAN": {"cell_angstrom": [10.5, 10.5, 30.0], "elements": "O O O O O O O O Si O Si O O O Si O Si O O Si O Si O O Si Si Si O O O Si O O O Si O Si O O O Si O O O O O O O O Si Si Si Si O Si O O O O Si O O Si O Si O Si O O O Si Si Hf O O Hf Hf O O O O Hf O O O O O Hf O Hf O O O O Hf O O Hf O Hf O Hf O O O O O O Hf O O O O Hf Hf Hf O Hf O O Hf O O O Hf O Hf O O O Hf Hf O O Hf O Hf O O O Hf O Hf O O O O Bi O Bi O O O Ge Ge Bi Ge Bi Ge O O O O O O O", "tags": "0010101011011011001010000001111001010101011010001010001011110011101010112121222212122121111211212112121222112222121121221121221221221121111212111111111111111111111111", "positions_angstrom": [[5.346, 7.885, 5.808], [6.791, 5.822, 6.209], [7.581, 10.429, 10.948], [0.037, 2.566, 7.024], [7.384, 8.624, 12.658], [3.437, 4.273, 8.443], [8.198, 6.721, 11.263], [1.665, 0.792, 6.056], [2.404, 0.774, 12.946], [7.882, 2.268, 10.389], [1.586, 2.216, 6.818], [7.048, 4.632, 9.989], [9.836, 0.724, 9.844], [2.336, 8.826, 7.554], [8.187, 0.842, 9.738], [1.874, 3.578, 10.323], [7.77, 0.373, 6.657], [4.191, 5.452, 6.184], [5.752, 6.599, 12.477], [1.474, 7.513, 8.031], [5.927, 2.83, 11.905], [8.383, 5.905, 6.478], [7.542, 0.557, 8.252], [5.347, 9.317, 8.004], [9.937, 8.491, 6.268], [5.214, 8.133, 9.119], [2.143, 9.734, 6.193], [2.854, 5.967, 11.298], [3.942, 1.16, 12.548], [3.866, 8.159, 10.03], [10.513, 0.753, 11.333], [5.153, 6.782, 8.204], [8.458, 3.424, 8.343], [4.352, 5.381, 15.436], [2.932, 2.97, 9.258], [1.61, 0.638, 11.486], [5.375, 6.476, 6.607], [8.007, 0.233, 13.84], [8.534, 5.994, 8.103], [1.894, 8.384, 11.832], [9.028, 3.075, 6.845], [1.1, 4.36, 12.616], [9.635, 4.912, 10.416], [8.937, 9.77, 6.358], [9.701, 5.913, 13.237], [9.098, 7.178, 5.731], [3.725, 9.862, 5.752], [1.899, 6.135, 7.251], [8.004, 4.224, 12.321], [8.52, 4.809, 9.214], [8.182, 10.005, 12.404], [2.922, 4.879, 7.012], [5.168, 9.394, 6.376], [10.449, 7.977, 7.723], [0.47, 3.003, 13.22], [0.84, 8.941, 5.489], [6.381, 8.091, 10.215], [10.1, 2.124, 12.145], [9.972, 3.407, 14.444], [2.333, 4.5, 11.593], [6.382, 10.398, 5.943], [2.355, 1.893, 8.204], [2.577, 7.477, 10.747], [4.127, 2.269, 10.096], [7.177, 3.469, 11.124], [8.192, 1.866, 6.149], [4.39, 2.438, 11.685], [2.261, 3.598, 6.22], [1.496, 7.218, 9.577], [8.988, 4.465, 5.994], [9.012, 5.479, 11.867], [6.82, 7.454, 11.644], [4.292, 2.506, 23.912], [8.974, 1.078, 19.99], [3.004, 4.259, 24.282], [4.082, 8.4, 18.186], [1.627, 4.258, 22.812], [0.505, 9.508, 22.516], [8.285, 6.001, 22.322], [8.279, 9.503, 22.321], [4.732, 7.989, 16.276], [4.289, 9.506, 23.913], [3.978, 1.966, 18.976], [5.758, 6.007, 22.515], [5.443, 7.756, 24.334], [10.627, 7.767, 20.901], [3.031, 9.506, 22.33], [5.375, 5.98, 20.387], [6.56, 7.545, 20.662], [9.115, 5.255, 15.155], [3.711, 6.756, 19.418], [8.249, 7.755, 24.274], [6.729, 2.642, 18.854], [2.51, 7.243, 17.05], [1.626, 7.759, 22.814], [7.406, 0.928, 17.014], [2.998, 0.756, 24.284], [1.407, 0.223, 17.465], [8.985, 6.473, 18.89], [4.295, 6.006, 23.91], [2.917, 9.853, 18.352], [6.878, 4.258, 22.807], [8.309, 9.283, 19.512], [10.69, 7.759, 24.338], [5.445, 4.257, 24.335], [3.001, 7.759, 24.286], [9.288, 4.045, 19.886], [1.147, 6.18, 18.941], [9.538, 9.506, 23.905], [3.035, 6.01, 22.329], [0.507, 2.508, 22.516], [5.754, 9.508, 22.517], [7.756, 8.358, 16.797], [9.54, 2.507, 23.906], [10.515, 2.344, 20.058], [5.271, 2.637, 20.294], [5.441, 0.758, 24.337], [10.242, 5.884, 20.373], [8.248, 0.759, 24.27], [10.688, 0.757, 24.334], [10.065, 9.668, 20.498], [0.975, 0.689, 20.751], [8.251, 4.26, 24.283], [8.587, 4.156, 16.846], [6.871, 0.758, 22.805], [8.281, 2.515, 22.322], [7.258, 0.47, 19.057], [0.51, 6.009, 22.521], [10.692, 4.256, 24.336], [6.528, 4.321, 20.719], [1.624, 0.758, 22.812], [9.539, 6.005, 23.908], [7.312, 5.957, 14.907], [2.704, 4.241, 17.792], [6.874, 7.758, 22.804], [6.356, 5.9, 18.572], [0.554, 7.641, 17.426], [6.198, 0.858, 20.68], [0.307, 9.279, 18.694], [3.033, 2.504, 22.33], [7.395, 7.762, 18.645], [5.755, 2.508, 22.517], [7.778, 4.372, 18.594], [4.982, 2.883, 16.532], [2.292, 10.045, 13.926], [0.422, 1.825, 18.264], [1.677, 2.046, 13.694], [6.488, 8.776, 15.189], [2.51, 1.596, 16.541], [8.892, 1.565, 15.351], [4.013, 4.379, 20.202], [1.333, 4.316, 20.563], [3.614, 3.743, 12.253], [3.486, 6.841, 15.62], [6.025, 1.596, 16.0], [5.765, 4.946, 13.92], [2.591, 5.109, 19.33], [1.03, 8.386, 13.734], [3.482, 2.685, 17.455], [7.103, 2.543, 14.939], [5.344, 10.604, 15.501], [0.787, 9.282, 16.218], [5.843, 9.248, 18.573], [2.652, 7.157, 14.174], [10.216, 6.575, 16.037], [9.815, 9.999, 12.153]]}, "run_times": ["melt and quench of 2 cells with the learned potential PET-MAD, 64 runs (166 atoms): 2,166 to 7,622 s each on 4 vCPUs (AMD EPYC, Intel Xeon).", "r²SCAN relaxation, 128 runs (166 atoms): 136 to 1,329 s each on 16 vCPUs (AMD EPYC, Intel Xeon).", "HSE06 single point, 4 runs (166 atoms): 404 to 640 s each on 16 vCPUs (AMD EPYC, Intel Xeon)."]}